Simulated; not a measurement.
{"formula": "TiCr3Pd12", "space_group": "P4/mmm", "property": "orbital make-up of the electronic states", "method": {"name": "r²SCAN, with Löwdin's projections of the states", "program": "our DFT code", "known_error": "In our tests on 61 crystals, our DFT code and VASP agreed within 0.05 eV on a centre and 1 point on a share nine times in ten, but another choice of orbitals often changes a share by 10 to 60% of itself, and typically moves a centre by 0.1 eV, or by 0.3 for an early metal's d and 0.7 for a metal's p."}, "notes": ["Our DFT code projects the states on free atoms' orbitals, made orthogonal by Löwdin's method, and our own script averages over energy, so counts and shares are approximate.", "A shell's centre is the mean energy of the middle 80% of its filled states, over all its element's atoms, and its marks are the means around their 10% and 90% points. Its count includes its share of the bonds, so a formally empty shell has one too.", "Energies are from the Fermi level, and states are counted down to −12 eV, or −17 for Ti 3d and Cr 3d. A shell may have gaps between its marks, so its centre is a mean and needn't be a level. Weight in a distant band can pull a mark far out, and the centre too.", "Densities of states are of both spins, and are converged to about 5%, except beside narrow peaks and in dips. Those at the Fermi level are averaged over about 0.1 eV, so beside a steep edge they take in its tail.", "The rest of the states lies in shells that aren't named, such as most elements' outer s, or in no orbital, as between the atoms. Most metals' empty p shells aren't projected on, so their neighbours' counts and shares take in part of that weight.", "The remaining notes are on the crystal's structure and ground state.", "r²SCAN can give a metal moments that are too large, or that the real one lacks, and can choose the wrong order."], "structure": {"cell": {"a": 3.895, "c": 15.565}, "sites": [["Ti", "1a", 0, 0, 0], ["Cr", "1b", 0, 0, 0.5], ["Cr", "2g", 0, 0, 0.2523], ["Pd", "1c", 0.5, 0.5, 0], ["Pd", "1d", 0.5, 0.5, 0.5], ["Pd", "2h", 0.5, 0.5, 0.2489], ["Pd", "4i", 0, 0.5, 0.1225], ["Pd", "4i", 0, 0.5, 0.3754]], "relaxed_in": "r²SCAN", "starting_structure": "a calculated one from the Alexandria database"}, "values": {"filled_shells": {"Ti 3d": {"electrons_per_atom": 2.6, "centre_eV": -2.66, "lower_mark_eV": -5.0, "upper_mark_eV": -0.5}, "Cr 3d": {"electrons_per_atom": 4.8, "centre_eV": -1.8, "lower_mark_eV": -4.3, "upper_mark_eV": -0.3}, "Pd 4d": {"electrons_per_atom": 9.3, "centre_eV": -2.9, "lower_mark_eV": -4.8, "upper_mark_eV": -0.8}}, "states_at_the_fermi_level_per_eV_per_atom": 1.07, "mean_states_per_eV_per_atom_in_ranges_from_the_fermi_level": {"−1.5 to 0 eV": 1.27, "−0.3 to 0 eV": 1.29, "0 to 0.3 eV": 0.65, "0 to 1.5 eV": 0.56}, "shares_at_the_fermi_level_percent": {"Pd 4d": 60, "Cr 3d": 26, "Ti 3d": 4, "the rest": 10}, "states_at_the_fermi_level_per_eV_per_atom_of_its_element": {"Ti 3d": 0.7, "Cr 3d": 1.5, "Pd 4d": 0.85}}, "ground_state": {"method": "r²SCAN", "program": "our DFT code", "energy_above_hull_meV_per_atom": 0, "magnetic_order": "antiferromagnetic"}, "notes_on_the_results": {"notes": ["Within 1.5 eV of the Fermi level the density of states, per eV and atom and averaged over about 0.1 eV, is highest (1.48) at the lower end of that range. Within 1.5 eV of the Fermi level it is lowest (0.39) at +0.30 eV."]}, "run_times": {"this_property": ["Our DFT code, r²SCAN single point with density of states (32 atoms, 7×7×7 k-mesh, 12×12×12 k-mesh for the density of states, spin-polarised): 12 min on 16 vCPUs (Intel Xeon)."]}}